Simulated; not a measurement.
{"formula": "ScNb3C4", "space_group": "Cmmm", "property": "optical response and colour of a metal", "method": {"name": "r²SCAN", "program": "dft", "known_error": "In our tests on 21 metals, its reflectance near 633 nm missed the measured one by 4 percentage points in the median, but by 19 to 28 in copper, TiN and AuAl₂, and in an earlier test by 38 in VN."}, "notes": ["The spectrum is that of independent particles, without local fields or spin–orbit coupling. The free electrons' damping isn't calculated, but taken as 0.1 eV. The transitions between bands are smeared by 0.1 eV, and their lifetimes, which would smooth peaks and dips, are left out.", "A reflectance is a flat surface's at normal incidence, and the colour is that of its mirror reflection in daylight. They and ε are means over polarisations. The film is free-standing and has that mean ε, and the sunlight is AM1.5G. The sphere is far smaller than the wavelength, and a value for a range is a mean over photon energy. The dip is the lowest clear local minimum from 390 to 750 nm, and its place is only rough.", "The lowest plasmon is taken as the first energy at which ε₁ rises through zero with an ε₂ under 2, or under 5 if that zero is sharp. The strongest peak of energy loss can lie far higher. Over 8 eV ε₁ often grazes zero, so the plasmon can be many eV wide, and another zero could have counted. Its energy hasn't been tested against measurement."], "structure": {"cell": {"a": 6.392, "b": 9, "c": 3.182}, "sites": [["Sc", "2a", 0, 0, 0], ["Nb", "2b", 0.5, 0, 0], ["Nb", "4f", 0.25, 0.25, 0.5], ["C", "4h", 0.2578, 0, 0.5], ["C", "4i", 0, 0.2527, 0]], "relaxed_in": "r²SCAN", "starting_structure": "a calculated one from the Alexandria database"}, "values": {"unscreened_plasma_energy_of_free_electrons_eV": 5.16, "least_unscreened_plasma_energy_over_polarisations_eV": 4.94, "polarisation_of_plasmon_and_onset": "none, as they are those of the mean ε", "lowest_plasmon_eV": 22.42, "interband_onset_eV": null, "reflectance_percent": {"450 nm": 43, "550 nm": 38, "633 nm": 34, "650 nm": 33}, "permittivity_at_633_nm": {"ε1": 6.1, "ε2": 8.7}, "dip_in_reflectance": {"wavelength_nm": 660, "reflectance_percent": 33}, "interband_ε2": {"0.5 eV": 62, "0.75 eV": 20, "1 eV": 12, "1.25 eV": 9.5, "1.5 eV": 7.9, "2 eV": 8.6, "3 eV": 12, "5 eV": 12}, "colour_CIELAB": {"L*": 68, "a*": -3, "b*": -6, "C*": 7}, "sunlight_absorbed_by_an_opaque_piece_percent": 48, "daylight_through_a_10_nm_film_percent": 37, "width_of_hyperbolic_range_eV": 0.0, "absorption_of_a_small_sphere_in_water_um2_per_um3": {"400 to 700 nm": 12, "700 to 1350 nm": 11}, "mean_interband_ε2_from_800_to_2500_nm": 17}, "ground_state": {"method": "r²SCAN", "program": "dft", "energy_above_hull_meV_per_atom": 0, "magnetic_order": "none"}, "notes_on_the_results": {"notes": ["The free electrons' plasma energy is 5.16 eV (5.3 along a, 5.3 along b and 4.9 along c). The mean ε₁ first rises through zero at 1.59 eV, but with an ε₂ of 8.3 that is too damped to count as a plasmon. The lowest zero that is sharp, or has little loss, is the plasmon at 22.42 eV.", "Up to 8 eV, the mean ε₂ of the transitions between bands has a local peak of 15 at 2.6 eV. It is already over 1 at 0.3 eV, the lowest energy that is looked at, so no onset is given. A clear window, in which it stays under 1 just above the plasmon, is looked for only where the plasmon lies under 5 eV.", "At 633 nm, depending on the polarisation, it reflects 33% along a, 32% along b and 36% along c, a contrast of 5 points by the unrounded values.", "Between 0.5 and 5 eV, a small sphere of it in water absorbs with its most prominent peak at 1.52 eV, where its cross-section for each volume is 18 μm² per μm³ and ε is −3.0 + 8.6i for the polarisation that absorbs most. By 5 eV that cross-section has risen further, to 40. The sphere's plasmon needs ε₁ near −3.5 and a small ε₂.", "From 5.31 eV to 5.90 eV, ε₁ is negative for one polarisation and positive for another, and that is the widest of several such stretches. But to count as hyperbolic it has to be larger in size than ε₂ in both, and no such range is 0.05 eV wide. Within that stretch it comes nearest at 5.76 eV, where ε is −0.64 + 11i along a, 0.29 + 10i along b and −0.64 + 10i along c."]}, "run_times": {"this_property": ["r²SCAN single point with independent-particle optics (8 atoms, 672 k-points, 51 empty bands): 18 min on 4 vCPUs (AMD EPYC)."]}}